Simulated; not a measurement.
{"formula": "NbMnRh6", "space_group": "P4/mmm", "property": "altermagnetism and spin splitting", "method": {"name": "r²SCAN", "program": "dft", "known_error": "Its classing of a given order agreed with a second analysis for all 137 antiferromagnets in our tests, so it is as sure as the calculated order and structure."}, "notes": ["The remaining notes are on the crystal's structure and ground state.", "r²SCAN can give a metal moments that are too large, or that the real one lacks, and can choose the wrong order."], "structure": {"cell": {"a": 5.435, "c": 3.83}, "sites": [["Nb", "1a", 0, 0, 0], ["Mn", "1c", 0.5, 0.5, 0], ["Rh", "2f", 0, 0.5, 0], ["Rh", "4k", 0.2512, 0.2512, 0.5]], "relaxed_in": "r²SCAN", "starting_structure": "a calculated one from the Alexandria database"}, "values": {"is_altermagnet": false, "largest_spin_moment_within_a_sphere_μB": 3.87}, "ground_state": {"method": "r²SCAN", "program": "dft", "energy_above_hull_meV_per_atom": 3, "magnetic_order": "antiferromagnetic"}, "notes_on_the_results": {"notes": ["In the calculated order, spins are parallel out to 3.83 Å, and opposed in half of the Mn–Mn pairs at 5.43 Å and in half at 6.65 Å. The real crystal's pattern can be another.", "It isn't an altermagnet, since a translation takes one spin's atoms to the other's, which makes the two spins' bands the same at every k-point. None of the orders that were searched is one."]}}